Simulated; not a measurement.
{"formula": "ZnS", "space_group": "R3m", "property": "point defect", "of": {"defect": "Fe on Zn's site", "site": ["Zn", "3a", 0, 0, 0.2667]}, "method": {"name": "r²SCAN supercell at one k-point, searched from several starting structures in PBEsol, corrected for its size, and set against HSE06's band edges", "program": "VASP 6.6.1, with our DFT code for the band edges and the permittivity, and pydefect 0.10.1 for the correction", "known_error": "Twenty-nine levels of Ti to Cu, nearly all in tetrahedral semiconductors, were 0.2 eV from measured ones on average, but both in gaps of over 3.5 eV were 0.8 too high; formation energies were 0.5 eV off for Schottky and Frenkel pairs, nearly all in halides, and a like calculation of neutral oxygen vacancies was 0.8 eV off."}, "notes": ["Where Fe has a partly filled d or f shell, its levels are less sure, since r²SCAN misplaces such a shell.", "An electron that might trap itself beside it wasn't sought. Only the nearest neighbours are listed, so longer bonds may be left out. HSE06 often makes so wide a gap too narrow, by a few tenths of an eV or, in the widest, by over 2 eV, so levels may lie further from one edge or both than is given, and one just inside the true gap may be missed. The edges' error also passes into the formation energies of charged states, and of those with a shallow or localised carrier.", "The remaining notes are on the crystal's structure and ground state.", "The gap in r²SCAN is typically 20 to 30% too narrow, by our tests."], "caution": "Some of these results are doubtful; see the notes after them.", "values": {"host_band_gap_eV": 3.42, "stable_charges": [1, 0, -1], "transition_levels": [{"charges": "+1/0", "above_valence_band_eV": 1.07, "below_conduction_band_eV": 2.36}, {"charges": "0/-1", "above_valence_band_eV": 2.89, "below_conduction_band_eV": 0.53}], "formation_energy_with_fermi_level_at_valence_band_top_eV": {"+1": -0.81, "0": 0.26, "-1": 3.15}, "formation_energy_with_fermi_level_in_mid_gap_eV": 0.26, "growth_for_these_energies": {"favours_the_defect": "most", "chemical_potentials_from_elements_at_0_K_eV": {"Fe": 0.0, "Zn": -0.86}, "in_equilibrium_with": ["solid FeS from the Materials Project"]}, "unpaired_electrons": {"+1": 5, "0": 4, "-1": 3}, "capture_of_a_carrier": {"charge_before": 1, "captures": "electron", "zero_phonon_line_eV": 2.36, "relaxation_energy_eV": 0.27, "mean_phonon_energy_meV": 33, "huang_rhys_factor": 8.3, "classical_barrier_to_nonradiative_capture_eV": 3.99, "emission_peak_if_radiative_eV": 2.08, "emission_width_at_300_K_eV": 0.3}}, "measured": ["Measured on ZnS (phase not stated): defect level above the valence band 2.01 eV (for Fe, donor (0/+), substitutional on cation site).", "Measured on ZnS (phase not stated): defect level above the valence band 1.75 eV (for Fe, single donor (0/+))."], "structure": {"cell": {"a": 3.807, "c": 46.802}, "sites": [["Zn", "3a", 0, 0, 0], ["Zn", "3a", 0, 0, 0.1334], ["Zn", "3a", 0, 0, 0.2667], ["Zn", "3a", 0, 0, 0.4001], ["Zn", "3a", 0, 0, 0.5335], ["S", "3a", 0, 0, 0.0499], ["S", "3a", 0, 0, 0.1833], ["S", "3a", 0, 0, 0.3166], ["S", "3a", 0, 0, 0.45], ["S", "3a", 0, 0, 0.5834]], "relaxed_in": "r²SCAN", "starting_structure": "a measured one from the Crystallography Open Database"}, "ground_state": {"method": "r²SCAN", "program": "our DFT code", "energy_above_hull_meV_per_atom": 0, "magnetic_order": "none"}, "notes_on_the_results": {"notes": ["Charges from +2 to −2 were calculated, in a supercell of 70 atoms whose images lie 10.1 Å apart. There, at one k-point, VASP relaxed 25 defect structures with PBEsol, and then, with r²SCAN, the best at each charge that the defect held. A relaxation stops, often at its first step in the second functional, once it is predicted to gain under 4 meV more in the first or 8 meV in the second, and that gain is counted. One that runs out of steps may have up to 50 meV left. The size correction (after Kumagai and Oba) uses a static permittivity of 8.3 to 8.7 by axis. Of three sites it is on the one that is lowest at a charge of 0, by 0.03 and 0.05 eV in PBEsol. Its other charges were started only there, and on another site its levels may differ. Of the five sites that Zn has, only three were calculated.", "Aligned by the mean electrostatic potential, HSE06's valence-band top lies 0.46 eV below r²SCAN's, and its conduction-band bottom 0.20 eV above r²SCAN's, whose gap is 2.77 eV with the supercell's settings. Unless it is said below, a deep level stays put while those edges move, so its depth changes by that edge's shift.", "At a charge of 0, with four unpaired electrons and 93% of the atoms' spin on one Fe, it has 4 S at 2.35 Å, where Zn had 4 S at 2.33 Å. At a charge of −1, with three unpaired electrons and 98% of the atoms' spin on one Fe, it has 4 S at 2.32 Å, where Zn had 4 S at 2.33 Å. At a charge of +1, with five unpaired electrons and 83% of the atoms' spin on one Fe, it has 4 S at 2.30 Å, where Zn had 4 S at 2.33 Å.", "At a charge of +1 the defect can capture an electron from the conduction-band bottom, which frees 2.36 eV. The atoms then move, by 1.5 amu^½ Å in mass-weighted distance, and give 0.27 eV to phonons, so the emission peaks at 2.08 eV. Of that relaxation, 0.10 eV is the correction for the cell's size, mostly for the ions' polarisation beyond it. The motion and its forces are only those within the cell. By the forces that set off that motion, the phonons' mean energy is 33 meV, and so the Huang–Rhys factor is 8.3. That makes the band 0.22 eV wide at half its height in the cold, and 0.30 eV at 300 K. The two states' parabolas cross 4.0 eV up, which is the classical barrier to capture without light. Any error in HSE06's gap passes into these energies. Stiff modes rule the phonons' mean energy, so the Huang–Rhys factor is a lower bound. This isn't the light of a transition within Fe's own d or f shells, which wasn't calculated. In our tests in GaN, this method's emission peaks were 0.15 to 0.9 eV too low.", "With the Fermi level at the valence-band top, the formation energy is 0.62 eV at a charge of +2. By these runs that charge is never stable, and in a larger cell the defect may not keep it.", "With the Fermi level less than 0.81 eV above the valence-band top, or less than 0.27 eV below the conduction-band bottom, its energy is below zero, so it would form until it had pushed the Fermi level back.", "Another form of this crystal is 2 meV per atom lower, so this one may be unstable to a distortion that this supercell can't hold."]}, "run_times": {"this_property": ["Our DFT code, r²SCAN single point (10 atoms, 64 k-points): 6 s on 4 vCPUs (Intel Xeon).", "Our DFT code, HSE06 single point (10 atoms, 64 k-points): 31 s on 16 vCPUs (Intel Xeon).", "Our DFT code, r²SCAN single point with band energies (10 atoms, 121 k-points, bands at 4 k-points): 17 s on 4 vCPUs (Intel Xeon).", "Our DFT code, r²SCAN DFPT Γ-point phonons, permittivity and Born charges with their ground state (10 atoms, 100 k-points, 240-point k-mesh for the field's response in a reduced basis): 8.2 min on 16 vCPUs (Intel Xeon).", "pydefect, finite-size charge corrections, 26 runs: 2 to 3 s each on 4 vCPUs (AMD EPYC), summing to 55 s.", "Its runs, timed or not, include those on the perfect crystal, and any on an element, but not those behind its hull of competing phases."]}}